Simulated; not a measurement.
{"formula": "Sc3Ni2Zn4", "space_group": "C2/m", "property": "relaxed structure and formation energy", "method": {"name": "r²SCAN", "program": "dft", "known_error": "On alloys and other crystals with few anions or none in our tests, it missed measured formation enthalpies by 0.05 eV per atom and volumes by 1.5% on average. Its competing phases and elements may have used any of our builds. Put on one zero, their energies agreed within 0.13 meV per atom in nine of ten, but about one magnetic run in fifty ended in another state."}, "notes": ["A learned potential took the relaxation's first steps, and DFT finished it. No distortion of lower symmetry was looked for, except any that an order of spins or orbitals brings, so the crystal may be unstable against one.", "The hull is built from a list of measured and predicted phases of these elements, in the same method. Most of those were relaxed by a learned potential and then loosely by DFT, which in a few left the potential's cell as it was.", "In our tests the cohesive energies of 22 transition metals missed by 0.4 eV per atom on average, and a compound carries its elements' errors in proportion.", "The states at the Fermi level are averaged over about 0.1 eV.", "A label such as Sc1 counts that element's sites, in the structure's order.", "The formation energy is relative to hcp Sc (ferromagnetic in r²SCAN, unlike the real metal; the moments lower that metal by about 40 meV per Sc atom), ferromagnetic fcc Ni and hcp Zn.", "Our list of phases has no other structure of this formula, so none was compared."], "structure": {"cell": {"a": 9.879, "b": 4.198, "c": 7.897, "beta": 118.99}, "sites": [["Sc", "2a", 0, 0, 0], ["Sc", "4i", 0.3141, 0, 0.3688], ["Ni", "4i", 0.4168, 0, 0.7504], ["Zn", "4i", 0.018, 0, 0.356], ["Zn", "4i", 0.2891, 0, 0.9519]], "relaxed_in": "r²SCAN", "before_relaxation": {"source": "a calculated one from the Alexandria database", "space_group": "C2/m", "cell": {"a": 10.027, "b": 4.22, "c": 8.013, "beta": 119.49}, "sites": [["Sc", "2a", 0, 0, 0], ["Sc", "4i", 0.3133, 0, 0.3699], ["Ni", "4i", 0.4133, 0, 0.7486], ["Zn", "4i", 0.0177, 0, 0.3557], ["Zn", "4i", 0.2898, 0, 0.9523]]}}, "values": {"formation_energy_eV_per_atom": -0.403, "energy_above_hull_meV_per_atom": 53, "cohesive_energy_eV_per_atom": 3.43, "band_gap_eV": 0.0, "states_at_fermi_level_per_eV_per_atom": 0.57, "unenhanced_sommerfeld_coefficient_mJ_per_K2_per_mol_of_atoms": 1.34, "density_g_per_cm3": 5.96, "volume_Å3_per_atom": 15.91, "magnetic_order": "none", "dimensions_of_bonding": 3, "is_polar": false, "nearest_neighbours_Å": {"Ni–Zn": 2.46, "Sc–Ni": 2.67}, "neighbours": {"Sc1": "4 Ni at 2.72 Å, 8 Zn (2 at 2.73, 4 at 2.85 and 2 at 3.06 Å) and 2 Sc at 3.06 Å", "Sc2": "4 Ni (1 at 2.67, 2 at 2.90 and 1 at 3.22 Å), 8 Zn at 2.88 to 3.18 Å and 4 Sc (1 at 3.06, 1 at 3.23 and 2 at 3.58 Å)", "Ni": "4 Zn (3 at 2.46 and 1 at 2.71 Å) and 6 Sc at 2.67 to 3.22 Å", "Zn1": "2 Ni at 2.46 Å, 2 Zn at 2.47 and 2.82 Å and 6 Sc at 2.73 to 2.95 Å", "Zn2": "2 Ni at 2.46 and 2.71 Å, 3 Zn (2 at 2.48 and 1 at 2.82 Å) and 6 Sc (2 at 2.85, 3 at 3.06 and 1 at 3.18 Å)"}, "shortest_distances_of_other_pairs_Å": {"Ni–Ni": 3.46}, "lowest_mixture_of_other_formulas": [{"formula": "ScNiZn", "space_group": "Cmcm", "share_of_atoms": 0.667, "formation_energy_eV_per_atom": -0.48, "structure_is_by_analogy": true}, {"formula": "ScZn2", "space_group": "P6/mmm", "share_of_atoms": 0.333, "formation_energy_eV_per_atom": -0.407, "structure_is_by_analogy": true}], "energy_above_that_mixture_meV_per_atom": 53}, "notes_on_the_results": {"notes": ["No lower state came from starting with parallel or opposed spins."]}, "run_times": {"relaxation_and_ground_state": ["The learned potential PET-OMat, first guess at the structure, which DFT may not use (9 atoms): 8 s on 4 vCPUs (AMD EPYC).", "r²SCAN single point, 3 runs (9 atoms): from 12 s (240 k-points, light settings) to 16 s (72 k-points, spin-polarised) on 4 vCPUs (AMD EPYC), summing to 40 s.", "r²SCAN single point, 9 runs: from 7 s (9 atoms, 240 k-points, spin-polarised, light settings) to 17 s (18 atoms, 120 k-points, spin-polarised, light settings) on 16 vCPUs (AMD EPYC), summing to 1.8 min.", "r²SCAN relaxation (9 atoms, 288 k-points, 6 steps): 17 s on 16 vCPUs (AMD EPYC).", "r²SCAN single point with band energies (9 atoms, 375 k-points, bands at 418 k-points): 18 s on 16 vCPUs (AMD EPYC).", "Together these used 41 vCPU-minutes."]}}